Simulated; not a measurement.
{"formula": "Li2GaAlSe4", "space_group": "I-4", "property": "phonon spectrum", "method": {"name": "harmonic phonons by finite displacements in r²SCAN", "program": "The DFT code for the forces and phonopy 4.13 for the interpolation, with our own scripts for the force constants and sums", "known_error": "In our tests of r²SCAN on insulators without moments, the highest optical frequency at Γ, without any longitudinal shift, was typically 1.3% from the measured one (91 crystals) and the entropy at 298 K 1.2% (62), with nine in ten within about 6 and 4%, but one soft polar mode was 30% too low."}, "notes": ["The force constants are from frozen waves at 4 distinct wavevectors, on a superlattice that is at least 11 Å across.", "The LO–TO splitting is from Born charges and ε∞ found by perturbation theory with r²SCAN.", "The optical frequencies at Γ are without the shift of the longitudinal modes.", "The sums over the modes are given whether or not the crystal survives to each temperature, and leave out anharmonicity and thermal expansion.", "An instability between the calculated wavevectors could be missed, as could a weak one to a uniform strain.", "The Debye temperature is that of a Debye spectrum with the same mean frequency, and can lie far from the usual one, which rests on the sound waves.", "The dispersion's lines are in the reciprocal axes of the conventional cell, and run from Γ up to the wave that doubles the primitive cell. A point with * is interpolated, which is least sure for the lowest branches, and can make a real mode imaginary. At ζ = 0 the longitudinal modes have their shift for that direction.", "Wavevectors q are in the reciprocal axes of the conventional cell.", "The remaining notes are on the crystal's structure and ground state.", "The gap in r²SCAN is typically 20 to 30% too narrow, by our tests."], "values": {"has_imaginary_modes": false, "highest_frequency_cm-1": 401, "optical_frequencies_at_gamma_cm-1": [79, 79, 108, 119, 119, 128, 130, 167, 209, 237, 242, 242, 309, 319, 326, 326, 335, 335, 360, 360, 360], "highest_longitudinal_frequency_at_gamma_cm-1": 401, "frequencies_at_zone_boundary_cm-1": {"q = (1/2, 0, 1/2)": [47, 59, 75, 82, 90, 103, 105, 109, 120, 132, 168, 198, 237, 246, 252, 309, 316, 324, 327, 335, 347, 356, 370, 394], "q = (1/2, 1/2, 0)": [58, 60, 62, 64, 74, 80, 105, 105, 135, 145, 190, 191, 242, 243, 253, 315, 318, 326, 337, 338, 339, 356, 365, 387], "q = (0, 0, 1)": [62, 62, 78, 78, 91, 91, 91, 101, 104, 115, 188, 190, 244, 244, 251, 310, 320, 320, 334, 334, 337, 385, 389, 389]}, "dispersion_cm-1": {"(ζ, 0, 0)": {"ζ = 0": [0, 0, 0, 79, 79, 108, 119, 120, 128, 130, 167, 209, 237, 242, 251, 309, 319, 326, 328, 335, 348, 360, 360, 401], "ζ = 1/4*": [32, 36, 50, 77, 83, 100, 116, 117, 125, 131, 168, 205, 236, 244, 252, 308, 317, 327, 328, 335, 349, 355, 363, 399], "ζ = 1/2*": [54, 64, 67, 74, 90, 102, 107, 111, 118, 130, 171, 196, 238, 247, 251, 309, 317, 324, 328, 335, 347, 360, 367, 394], "ζ = 3/4*": [60, 68, 71, 82, 85, 89, 102, 110, 112, 122, 180, 189, 243, 247, 249, 310, 321, 323, 325, 337, 344, 372, 380, 391], "ζ = 1": [62, 62, 78, 78, 91, 91, 91, 101, 104, 115, 188, 190, 244, 244, 251, 310, 320, 320, 334, 334, 337, 385, 389, 389]}, "(ζ, ζ, 0)": {"ζ = 0": [0, 0, 0, 79, 79, 108, 119, 120, 128, 130, 167, 209, 237, 242, 251, 309, 319, 326, 328, 335, 348, 360, 360, 401], "ζ = 1/8*": [22, 28, 37, 79, 81, 104, 115, 120, 126, 131, 168, 207, 237, 243, 252, 308, 317, 327, 329, 336, 349, 356, 362, 399], "ζ = 1/4*": [41, 52, 64, 77, 79, 95, 100, 118, 124, 136, 173, 202, 237, 244, 252, 309, 316, 328, 330, 337, 347, 353, 366, 392], "ζ = 3/8*": [55, 61, 65, 72, 79, 85, 92, 115, 128, 143, 182, 197, 239, 244, 252, 313, 317, 327, 333, 337, 344, 354, 367, 387], "ζ = 1/2": [58, 60, 62, 64, 74, 80, 105, 105, 135, 145, 190, 191, 242, 243, 253, 315, 318, 326, 337, 338, 339, 356, 365, 387]}, "(0, 0, ζ)": {"ζ = 0": [0, 0, 0, 79, 79, 112, 119, 119, 128, 130, 167, 209, 242, 242, 248, 312, 326, 326, 335, 335, 338, 360, 360, 386], "ζ = 1/4*": [19, 19, 31, 79, 79, 109, 116, 116, 121, 134, 170, 206, 243, 243, 249, 312, 324, 324, 335, 335, 337, 365, 365, 386], "ζ = 1/2*": [38, 38, 61, 79, 79, 102, 108, 108, 112, 133, 175, 200, 244, 244, 250, 311, 322, 322, 335, 335, 337, 376, 376, 386], "ζ = 3/4*": [54, 54, 78, 78, 85, 96, 97, 97, 105, 125, 182, 194, 244, 244, 251, 311, 321, 321, 335, 335, 337, 385, 385, 386], "ζ = 1": [62, 62, 78, 78, 91, 91, 91, 101, 104, 115, 188, 190, 244, 244, 251, 310, 320, 320, 334, 334, 337, 385, 389, 389]}}, "density_of_states": {"bin_width_cm-1": 25, "percent_of_modes": [0, 3, 10, 13, 10, 5, 2, 5, 1, 9, 4, 0, 11, 14, 7, 5, 0]}, "mean_frequency_cm-1": 212, "mean_frequency_by_element_cm-1": {"Li": 318, "Ga": 178, "Al": 316, "Se": 142}, "debye_temperature_of_the_mean_frequency_K": 407, "widest_gap_cm-1": 54, "branch_groups": [{"branches": 10, "range_cm-1": [0, 152], "kinetic_energy_percent": {"Se": 79, "Ga": 13}}, {"branches": 2, "range_cm-1": [167, 209], "kinetic_energy_percent": {"Se": 94}}, {"branches": 3, "range_cm-1": [236, 253], "kinetic_energy_percent": {"Ga": 52, "Se": 46}}, {"branches": 9, "range_cm-1": [307, 401], "kinetic_energy_percent": {"Li": 62, "Al": 27}}], "zero_point_energy_meV_per_atom": 39.4, "vibrational_free_energy_meV_per_atom": {"50 K": 39, "100 K": 35, "200 K": 18, "298 K": -9, "600 K": -133, "1000 K": -357}, "vibrational_entropy_J_per_K_mol_atoms": {"50 K": 3.8, "100 K": 10.5, "200 K": 22.1, "298 K": 30.6, "600 K": 47.1, "1000 K": 59.6}, "isochoric_heat_capacity_J_per_K_mol_atoms": {"50 K": 6.7, "100 K": 13.1, "200 K": 20.0, "298 K": 22.4, "600 K": 24.3, "1000 K": 24.7}, "isochoric_specific_heat_at_298_K_J_per_g_K": 0.421, "mean_on_site_force_constant_N_per_m": {"Li": 43, "Ga": 160, "Al": 176, "Se": 126}, "rms_displacement_along_one_axis_at_298_K_Å": {"Li": 0.15, "Ga": 0.108, "Al": 0.106, "Se": 0.111}, "rms_displacement_along_one_axis_at_0_K_Å": {"Li": 0.094, "Ga": 0.045, "Al": 0.053, "Se": 0.046}, "rms_displacement_by_axis_at_298_K_Å": {"Li": {"c": 0.16, "perpendicular to c": 0.145}, "Ga": {"c": 0.105, "perpendicular to c": 0.109}, "Al": {"c": 0.104, "perpendicular to c": 0.107}, "Se": {"c": 0.115, "perpendicular to c": 0.109}}}, "structure": {"cell": {"a": 5.876, "c": 10.784}, "sites": [["Li", "2a", 0, 0, 0], ["Li", "2c", 0, 0.5, 0.25], ["Ga", "2b", 0, 0, 0.5], ["Al", "2d", 0, 0.5, 0.75], ["Se", "8g", 0.2289, 0.2508, 0.6262]], "relaxed_in": "r²SCAN", "starting_structure": "a calculated one from the Open Quantum Materials Database"}, "ground_state": {"method": "r²SCAN", "program": "dft", "energy_above_hull_meV_per_atom": 1, "magnetic_order": "none"}, "notes_on_the_results": {"notes": ["The zone's boundary is listed only where a wave doubles the cell. The softest mode there has 72% of its kinetic energy on Se and 20% on Ga. Se moves furthest."]}, "run_times": {"this_property": ["r²SCAN single point, 15 runs (8 atoms, 128 k-points): 26 to 46 s each on 4 vCPUs (Intel Xeon), summing to 9.4 min.", "r²SCAN single point, 44 runs (16 atoms, 64 k-points): 8 to 38 s each on 16 vCPUs, summing to 13 min.", "r²SCAN DFPT permittivity and Born charges with their ground state (8 atoms, 4×4×4 k-mesh, further k-points of its own for the field's response): 15 s on 16 vCPUs (Intel Xeon).", "phonopy, phonon spectrum and thermal properties from given force constants (8 atoms): 2 s on 4 vCPUs (AMD EPYC).", "phonopy, phonon density of states from given force constants (8 atoms): 2 s on 4 vCPUs (AMD EPYC).", "phonopy, phonon dispersion from given force constants (8 atoms): 2 s on 4 vCPUs (AMD EPYC).", "Together these used 4.3 vCPU-hours."]}}